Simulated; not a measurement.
{"formula": "RbHfF5", "space_group": "Cmce", "property": "point defect", "of": {"defect": "interstitial Hf"}, "method": {"name": "r²SCAN supercell at one k-point, searched from several starting structures in PBEsol, corrected for its size, and set against HSE06's band edges", "program": "VASP 6.6.1, with our DFT code for the band edges and the permittivity, and pydefect 0.10.1 for the correction"}, "notes": ["Charges from +4 to −2 were calculated, in a supercell of 84 atoms whose images lie 11.1 Å apart. There, at one mean-value k-point, away from Γ, VASP relaxed 17 defect structures with PBEsol, and then, with r²SCAN, the best at each charge that the defect held. A relaxation stops, often at its first step in the second functional, once it is predicted to gain under 4 meV more in the first or 8 meV in the second, and that gain is counted. One that runs out of steps may have up to 50 meV left. The size correction (after Kumagai and Oba) uses a static permittivity of 6.3 to 9.2 by axis.", "The band edges are HSE06's, by our DFT code, 9.1 eV apart. Aligned by the mean electrostatic potential, HSE06's valence-band top lies 1.06 eV below r²SCAN's, and its conduction-band bottom 0.60 eV above r²SCAN's, whose gap is 7.46 eV with the supercell's settings. These values leave out spin–orbit coupling, which narrows the ground state's gap by 0.03 eV. Unless it is said below, a deep level stays put while those edges move, so its depth changes by that edge's shift.", "Each charge's spin was chosen at a k-point that splits degenerate levels, and in PBEsol unless another came close there, so a higher one may be the true one. Only its likeliest places were calculated, so a lower one may have been missed. Only the nearest neighbours are listed, so longer bonds may be left out.", "The remaining notes are on the crystal's structure and ground state.", "The gap of a halide in r²SCAN is typically 25 to 35% too narrow, by our tests."], "caution": "Some of these results are doubtful; see the notes after them.", "structure": {"cell": {"a": 13.326, "b": 7.921, "c": 7.917}, "sites": [["Rb", "8d", 0.2033, 0, 0], ["Hf", "8f", 0, 0.1621, 0.3385], ["F", "8d", 0.4121, 0, 0], ["F", "8f", 0, 0.063, 0.7907], ["F", "8f", 0, 0.2096, 0.0643], ["F", "16g", 0.1443, 0.2142, 0.2895]], "relaxed_in": "r²SCAN", "starting_structure": "a measured one from the Crystallography Open Database"}, "values": {"stable_charges": null, "transition_levels": null, "formation_energy_with_fermi_level_at_valence_band_top_eV": null, "formation_energy_with_fermi_level_in_mid_gap_eV": null}, "ground_state": {"method": "r²SCAN", "program": "our DFT code", "energy_above_hull_meV_per_atom": 0, "magnetic_order": "none"}, "notes_on_the_results": {"notes": ["The defect's levels aren't settled, since at a charge of +4 the whole cell rearranged. Started from the same rearrangement, the perfect supercell gains nothing that matters in PBEsol, so the rearrangement is the defect's own, and reaches too far for this cell.", "The study goes on without counting those runs of the defect, so none of the numbers below is settled. That leaves no calculated state at a charge of +4, though one there may be stable. It may lie far lower, so any formation energy below may be far too high, and any charge beyond those that were calculated is a guess. As the Fermi level rises through the gap, the defect's charge goes from +3 to +2, then +1, then 0, then −1, then −2. (+3/+2) lies 5.82 eV above the valence-band top and 3.29 eV below the conduction-band bottom. (+2/+1) lies 6.70 eV above the valence-band top and 2.41 eV below the conduction-band bottom. (+1/0) lies 8.15 eV above the valence-band top and 0.96 eV below the conduction-band bottom. (0/−1) lies 8.42 eV above the valence-band top and 0.70 eV below the conduction-band bottom. (−1/−2) lies 8.77 eV above the valence-band top and 0.34 eV below the conduction-band bottom.", "At a charge of +3, with one unpaired electron and 81% of the atoms' spin on one Hf, it has 5 F at 2.00 to 2.12 Å, and one Rb atom has moved 1.3 Å away from it. At a charge of +2, it has 5 F at 2.00 to 2.34 Å, and one Rb atom has moved 1.4 Å away from it. At a charge of +1, with one unpaired electron and 78% of the atoms' spin on one Hf, it has 6 F at 1.99 to 2.40 Å, and one F atom has moved 1.1 Å away from it. At a charge of 0, with two unpaired electrons and 62% of the atoms' spin on one Hf, it has 4 F at 2.14 to 2.52 Å, and 2 Rb atoms have moved 1.2 to 1.3 Å away from it. At a charge of −1, with one unpaired electron and 73% of the atoms' spin on one Hf, it has 4 F at 2.10 to 2.33 Å, and one Rb atom has moved 1.6 Å away from it.", "Formation energy, not settled: −0.13 eV with the Fermi level in mid-gap (−13.80 eV at the valence-band top and 5.83 eV at the conduction-band bottom), under the conditions of growth that favour the defect most, with a chemical potential, counted from the element at 0 K, of 0.00 eV for Hf, in equilibrium with elemental Hf. Under the conditions that favour it least, it costs 16.36 eV more. Where the energy is below zero, the defect would form until it had moved the Fermi level.", "At a charge of +2 the defect can capture a hole from the valence-band top, which frees 5.82 eV. Its luminescence isn't settled, since its levels aren't, so these numbers are only for information. The atoms then move, by 6.4 amu^½ Å in mass-weighted distance, and give 1.20 eV to phonons, so the emission peaks at 4.63 eV. Of that relaxation, 0.47 eV is the correction for the cell's size, mostly for the ions' polarisation beyond it. The motion and its forces are only those within the cell. By the forces that set off that motion, the phonons' mean energy is 40 meV, and so the Huang–Rhys factor is 30. That makes the band 0.51 eV wide at half its height in the cold, and 0.64 eV at 300 K. The two states' parabolas cross 4.5 eV up, which is the classical barrier to capture without light. Any error in HSE06's gap passes into these energies.", "At a charge of +4 at least one starting structure didn't settle, or rearranged the whole cell, and is left out. Where Hf has a partly filled d or f shell, its levels are less sure, since r²SCAN misplaces such a shell. The spin isn't settled, since with no unpaired electrons the charge of 0 lies only about 0.01 eV higher than with two; and with three unpaired electrons the charge of −1 lies only about 0.03 eV higher than with one.", "These further numbers aren't settled. A state at a charge of +4 isn't counted, since the whole cell rearranged. If it is counted, then by r²SCAN's own states, at +4, +3, +2, +1, 0, −1 and −2, (+4/+2) lies 3.12 eV below the conduction-band bottom. The formation energy in mid-gap is then −1.74 eV, under the conditions of growth that favour the defect most.", "The remaining notes are on the crystal's structure and ground state.", "The crystal's relaxation began in space group P2_1/c with 28 atoms in the primitive cell, and ended within 0.03 Å of the higher symmetry of space group Cmce."], "on_the_method": {"known_error": "This sort of defect wasn't checked systematically, but donors' levels deeper than 0.1 eV were 0.4 eV from measured ones on average, and anion vacancies' 0.6 eV; formation energies were 0.5 eV off for Schottky and Frenkel pairs, nearly all in halides, and a like calculation of neutral oxygen vacancies was 0.8 eV off."}}, "run_times": {"this_property": ["Our DFT code, r²SCAN single point (28 atoms, 3×3×3 k-mesh): 22 s on 4 vCPUs (Intel Xeon).", "Our DFT code, r²SCAN single point (28 atoms, 90 k-points): 8 s on 16 vCPUs (AMD EPYC).", "Our DFT code, HSE06 single point with band energies (28 atoms, 20 k-points, bands at 3 k-points): 3.7 min on 16 vCPUs (AMD EPYC).", "Our DFT code, r²SCAN single point with band energies (28 atoms, 48 k-points, bands at 4 k-points): 14 s on 16 vCPUs (Intel Xeon).", "Our DFT code, r²SCAN DFPT Γ-point phonons, permittivity and Born charges with their ground state (28 atoms, 3×3×3 k-mesh, further k-points of its own for the field's response): 77 s on 16 vCPUs (AMD EPYC).", "pydefect, finite-size charge corrections, 22 runs: 2 to 6 s each on 4 vCPUs, summing to 60 s.", "Its runs, timed or not, include those on the perfect crystal, and any on an element, but not those behind its hull of competing phases."]}}